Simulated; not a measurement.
{"series": "A molecule breaks one of a surface atom's bonds (the etchant: F₂; the proton's relay: none; the surface: Si(100)-(2×1), with one F on each dimer atom; the site: 1; the atom's end groups at first: F; the reacting element: Sn; the kind of bond: one to the solid; the earlier steps' gas: F₂)", "what_changes": "the number of earlier steps on that atom, and where an atom has unlike bonds the one that breaks", "about": "These values are gathered from the members' own records, and the series may have further members that aren't given here. A pair of members is compared in the methods that have both. The methods disagree on it if two put it in opposite orders, each by more than any stated margin, and it's otherwise too close to tell if one is within that margin. Signs are counted likewise. A percentage is null where the mean size is within the margin. Agreement between methods doesn't show that they're right.", "quantities": [{"quantity": "the reaction energy, in eV", "methods_and_checks": ["Plane-wave PAW DFT on slabs in VASP 6.6.1, with no zero-point terms. A learned potential proposed the structures, r²SCAN+rVV10 converged them, and any other method is a single point on those. Where 17 saddles from the same search were set against experiments, mostly for small molecules on silicon and metals, r²SCAN+rVV10's energy from the gas was off by 0.38 eV on average (70% of their mean size), and too low in 16. Against seven measured activation energies of eliminations from silanes, halodisilanes and germanes in the gas, r²SCAN+rVV10 with zero-point terms was off by 0.18 eV on average (8%), and missed our mark on the changes between like reactions (0.28 eV off, or about 100% of their mean size). On those molecules ωB97M-V (7%) and CCSD(T) (5%) met our marks. The highest step of one atom's removal didn't predict the measured activation energies of eight whole etches of Si and SiO₂, and missed our mark. Three of those, all by halogens or their atoms, had a stage for which no path to a stable product was found, and the other five were off by 0.8 eV on average (about 80%). These checks, and any counts of repeated searches, are from calculations in our DFT code, another code. The quickest 26 of 28 steps that were searched afresh in both codes had the same sort of outcome, though in one a search found only a part of the path. Their r²SCAN+rVV10 barriers and other energies differed by a mean 0.018 eV (under 2%), and by at most 0.05 eV but for two reaction energies (0.13 and 0.28 eV), whose searches probably found different products. The other 2 weren't compared. RPBE has no dispersion term, so can put a state that dispersion binds, as it does a large adsorbed molecule, far too high. The methods' agreement is therefore also counted without it."], "members": [{"member": "0, (*Si)₂(*SiF)SnF, bond to *Si (a back bond)", "note": "Its own record lists a doubt. A search for the etchant's first reaction there has a record of its own.", "r²SCAN+rVV10": -6.51, "HSE06-D3(BJ)": -6.1, "rev-vdW-DF2": -6.13, "RPBE": -5.49}, {"member": "0, (*Si)₂(*SiF)SnF, bond to *SiF (a dimer bond)", "note": "Its own record lists a doubt. A search for the etchant's first reaction there has a record of its own.", "r²SCAN+rVV10": -7.66, "HSE06-D3(BJ)": -7.32, "rev-vdW-DF2": -7.19, "RPBE": -6.46}, {"member": "1, (*Si)₂SnF₂, bond to *Si (a back bond)", "note": "Its own record lists a doubt. A search for the etchant's first reaction there has a record of its own.", "r²SCAN+rVV10": -6.56, "HSE06-D3(BJ)": -6.15, "rev-vdW-DF2": -6.17, "RPBE": -5.44}, {"member": "2, (*Si)SnF₃, bond to *Si (a back bond)", "note": "Its own record lists a doubt. A search for the etchant's first reaction there has a record of its own. Earlier steps left its group in a pit, and the value includes the relief of any strain there.", "r²SCAN+rVV10": -5.51, "HSE06-D3(BJ)": -5.44, "rev-vdW-DF2": -5.29, "RPBE": -6.12}], "agreement": {"margin": 0.03, "all methods but RPBE": {"on_each_member's_sign": {"agree": 4, "disagree": 0}, "on_each_pair's_order": {"agree": 6, "disagree": 0}}, "all methods": {"on_each_member's_sign": {"agree": 4, "disagree": 0}, "on_each_pair's_order": {"agree": 3, "disagree": 3}}, "HSE06-D3(BJ) against r²SCAN+rVV10": {"on_each_member's_sign": {"agree": 4, "disagree": 0}, "on_each_pair's_order": {"agree": 6, "disagree": 0}, "mean_difference": 0.307, "mean_absolute_difference_as_percent_of_the_mean_size": 4.7, "mean_absolute_difference_in_changes_between_members_as_percent_of_their_mean_size": 16.8}, "rev-vdW-DF2 against r²SCAN+rVV10": {"on_each_member's_sign": {"agree": 4, "disagree": 0}, "on_each_pair's_order": {"agree": 6, "disagree": 0}, "mean_difference": 0.365, "mean_absolute_difference_as_percent_of_the_mean_size": 5.6, "mean_absolute_difference_in_changes_between_members_as_percent_of_their_mean_size": 11.7}, "RPBE against r²SCAN+rVV10": {"on_each_member's_sign": {"agree": 4, "disagree": 0}, "on_each_pair's_order": {"agree": 3, "disagree": 3}, "mean_difference": 0.682, "mean_absolute_difference_as_percent_of_the_mean_size": 15.1, "mean_absolute_difference_in_changes_between_members_as_percent_of_their_mean_size": 85.1}}}]}